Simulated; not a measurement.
{"material": "amorphous Ga₄₃Sn₄₀Zn₁₇ oxide", "nominal_atomic_percent": {"Ga": 16.44, "O": 61.76, "Sn": 15.3, "Zn": 6.5}, "how_its_cells_were_made": "The learned potential PET-MAD-S 1.6 cooled 6 melts of about 98 atoms (starting temperature 3300 to 3500 K) at 72 to 77 K/ps, with its pressure corrected to DFT's, to 45% of their starting temperature, and then to 300 K in a few ps. VASP, in r²SCAN+rVV10 without spin, then relaxed each glass's atoms and volume at 0 K. Springs kept the hot anions from pairing. So fast a quench leaves more disorder than a real glass has, and the composition may really crystallise or unmix.", "cell": "Number 5 of 6. One cell's values scatter about the glass's.", "atoms_in_the_cell": {"Ga": 16, "O": 60, "Sn": 15, "Zn": 6}, "structure": {"method": "A learned potential's quench, last relaxed in r²SCAN+rVV10 by our DFT code.", "cubic_cell_side_angstrom": 10.636, "positions_angstrom": {"Ga": [[2.49, 10.02, 5.34], [8.82, 3.95, 0.83], [0.05, 1.16, 3.47], [8.18, 10.42, 1.65], [0.8, 7.93, 1.1], [2.37, 7.13, 3.73], [9.25, 8.86, 9.65], [2.61, 5.57, 0.87], [5.06, 2.29, 8.77], [8.27, 7.12, 1.51], [10.13, 8.2, 6.64], [5.65, 1.03, 3.97], [6.44, 8.82, 3.65], [4.76, 0.2, 7.1], [0.6, 5.9, 8.96], [3.5, 10.26, 10.18]], "O": [[6.51, 4.85, 8.91], [0.89, 4.06, 9.44], [6.54, 6.55, 1.36], [8.79, 5.67, 0.15], [4.84, 8.94, 10.46], [3.38, 6.64, 2.21], [3.23, 3.2, 5.06], [7.67, 6.79, 7.01], [4.84, 7.33, 7.97], [7.64, 7.96, 9.49], [4.05, 9.34, 6.26], [9.79, 3.89, 2.41], [1.09, 3.9, 6.71], [2.18, 6.15, 7.91], [6.51, 10.05, 7.41], [4.61, 0.46, 8.95], [4.16, 0.7, 1.02], [9.07, 1.51, 4.46], [1.83, 1.13, 2.33], [6.72, 4.65, 4.63], [0.86, 2.81, 4.0], [9.29, 4.46, 5.01], [0.98, 0.43, 4.93], [2.69, 0.76, 6.86], [9.94, 6.97, 5.31], [10.2, 7.57, 8.48], [2.0, 1.0, 9.88], [10.42, 10.27, 9.52], [1.78, 5.25, 4.1], [7.88, 10.36, 10.43], [2.55, 9.19, 8.91], [2.44, 3.82, 1.33], [9.25, 2.72, 10.13], [6.36, 2.25, 10.06], [0.31, 1.58, 7.46], [4.06, 6.09, 10.47], [7.36, 3.26, 1.87], [2.31, 8.99, 3.8], [8.34, 1.96, 7.6], [2.04, 9.35, 1.0], [4.38, 4.79, 6.81], [6.47, 7.52, 4.88], [9.6, 5.09, 8.1], [2.97, 6.96, 5.52], [7.79, 8.81, 2.42], [9.87, 0.49, 1.93], [1.29, 8.99, 6.69], [4.86, 8.91, 2.65], [9.68, 8.25, 0.74], [6.66, 0.71, 2.34], [3.87, 0.54, 4.17], [4.73, 2.69, 2.85], [1.26, 6.49, 0.01], [6.62, 10.27, 4.8], [8.66, 6.26, 3.12], [9.2, 9.76, 6.68], [6.72, 2.15, 4.95], [3.92, 3.58, 9.34], [5.25, 2.01, 6.99], [0.74, 7.04, 2.71]], "Sn": [[4.91, 7.48, 1.14], [1.24, 10.58, 8.2], [8.09, 3.28, 3.84], [10.45, 5.44, 3.64], [7.96, 6.17, 5.12], [1.52, 2.16, 5.87], [8.03, 6.09, 8.87], [4.65, 5.42, 8.69], [3.23, 10.22, 2.48], [2.7, 2.87, 3.08], [5.74, 2.1, 1.25], [10.07, 3.17, 8.31], [7.99, 0.58, 6.09], [2.56, 5.05, 6.03], [3.03, 7.94, 7.38]], "Zn": [[6.34, 9.49, 9.38], [5.46, 3.56, 5.73], [0.66, 0.39, 0.6], [8.04, 1.35, 9.43], [2.25, 2.91, 10.12], [6.25, 8.16, 6.74]]}}, "density": {"method": "The volume that VASP's r²SCAN+rVV10 gave after the learned potential's quench.", "known_error": "It was 4% from the measured density (root mean square) in 45 oxide glasses and dense films.", "g_per_cm3": 5.86}, "thermal_conductivity": {"method": "Calculated by the harmonic theory of Allen and Feldman, in r²SCAN+rVV10 without spin, by our plane-wave PAW DFT code. That relaxed the cell's atoms again at its volume, to 0.003 eV/Å, and found its force constants by perturbation theory, at 500 eV and Γ. They were interpolated to 4×4×4 wavevectors, with the long-ranged forces of the Born charges. A mode's diffusivity sums its couplings to the others by the heat flux, and we gave that sum's delta function a Gaussian's standard deviation of 1.1 meV, which is four spacings of the lower half of the modes. The modes have Bose–Einstein statistics, and the structure is frozen at every temperature. Anharmonicity, the long free paths of sound waves, any electrons' heat and a film's interfaces are left out.", "known_error": "It usually reads low, and it failed its check on films. For about 55 bulk oxide glasses at room temperature, it gave a median 0.8 of the measured value, and 0.65 to 1.1 for eight in ten. About a quarter of those were measured as diffusivities, which we multiplied by our own heat capacities. For 19 oxide and nitride films the median was 0.8 too, but that range was 0.5 to 1.6, and it predicted the changes between one laboratory's films no better than assuming none. In–Zn and In–Ga–Zn oxides read 0.45 to 0.75, and no oxide of Hf or Zr could be checked. Other temperatures are nearly unchecked, and the cold values can be much lower still, as Si₃N₄'s was at 100 K.", "at_300_k_w_per_m_k": 0.812, "along_x_y_and_z_at_300_k_w_per_m_k": [0.755, 0.823, 0.858], "by_temperature_w_per_m_k": {"100 K": 0.439, "150 K": 0.587, "200 K": 0.689, "250 K": 0.761, "300 K": 0.812, "400 K": 0.875, "500 K": 0.909, "600 K": 0.93}}, "dielectric_response": {"method": "Perturbation theory in r²SCAN+rVV10 by our DFT code, on a shifted 2×2×2 mesh, with the ions' part from the harmonic modes at Γ. One soft mode can dominate that part in a cell.", "known_error": "These weren't themselves checked against measurements. In 356 oxide cells both constants were a median 2% above those of a method in VASP, whose static constant erred by about 25% against measured oxides. That one was 1.6 to 1.8 times too high for five of nine films with much La or Zr, and only 0.4 to 0.6 of the four highest measured constants, those of Nb₂O₅, SrTa₂O₆, LaLuO₃ and a bismuth borate.", "electronic_dielectric_constant": 3.95, "static_dielectric_constant": 12.7, "mean_born_charges_e": {"Ga": 3.04, "O": -2.02, "Sn": 3.97, "Zn": 2.23}}, "run_times": ["r²SCAN+rVV10 relaxation, perturbation theory with a field and Allen–Feldman sums in our DFT code (97 atoms): 636 s on 16 vCPUs (AMD EPYC)."]}